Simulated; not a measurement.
{"formula": "PdCu4", "space_group": "P4_2/m", "property": "Bader charges", "method": {"name": "r²SCAN, with Bader's analysis of the density", "program": "our DFT code", "known_error": "In our tests on over 100 crystals, our DFT code's and VASP's mean charges of an element differed by 0.01 e in the median, and by about 0.3 e at most, in perchlorates, where our DFT code's match a calculation with all the electrons."}, "notes": ["Sites are numbered by element in the order of the structure's list, and are given only where an element's atoms differ by 0.05 e or more.", "A Bader charge is not an oxidation state: in a salt it's usually smaller, and in an alloy it also counts how the atoms share the space.", "Our own script averages the atoms' charges, and gives any maximum of the density on a bond between two like atoms of a non-metal or metalloid to those atoms.", "Electrons between the atoms, as in an electride, count as an atom's unless the density has a maximum there."], "structure": {"cell": {"a": 5.827, "c": 7.197}, "sites": [["Pd", "4j", 0.2084, 0.3976, 0], ["Cu", "2a", 0, 0, 0], ["Cu", "2f", 0.5, 0.5, 0.25], ["Cu", "4j", 0.3953, 0.809, 0], ["Cu", "8k", 0.0966, 0.7029, 0.2507]], "relaxed_in": "r²SCAN", "starting_structure": "a calculated one from the Materials Project"}, "values": {"mean_charges_e": {"Pd": -0.38, "Cu": 0.09}, "charges_of_unlike_sites_e": {"Cu1": 0.07, "Cu2": 0.14, "Cu3": 0.08, "Cu4": 0.1}, "mean_basin_volumes_Å3": {"Pd": 15.4, "Cu": 11.4}}, "ground_state": {"method": "r²SCAN", "program": "our DFT code", "energy_above_hull_meV_per_atom": 14, "magnetic_order": "none"}, "run_times": {"this_property": ["Our DFT code, r²SCAN single point with Bader charges (20 atoms, 360 k-points): 19 s on 16 vCPUs (AMD EPYC)."]}}